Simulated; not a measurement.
{"formula": "Ag2Au8Al", "space_group": "C2/m", "property": "electric field gradients and quadrupole couplings", "method": {"name": "r²SCAN", "program": "dft", "known_error": "These runs use's own PAW data, which differ from the ground state's."}, "notes": ["The gradients are for atoms at rest. Vzz is the tensor's principal value of largest size. A coupling is the size of eQVzz/h, for the isotope's tabulated quadrupole moment Q (Stone, IAEA, INDC(NDS)-0833, 2021). A site's number counts its element's sites in the structure's order.", "Spin–orbit coupling is left out, which can move the gradients at and beside Au. In our tests it moved some heavy elements' by next to nothing, and Bi's in Bi₂Se₃ by over half."], "caution": "Some of these results are doubtful; see the notes after them.", "values": {"sites": {"Ag": {"Vzz_1e21_V_per_m2": -0.73, "asymmetry": 0.63}, "Au1": {"Vzz_1e21_V_per_m2": -5.37, "asymmetry": 0.88, "Vzz_axis": "along b", "isotope": "197Au", "quadrupole_coupling_size_MHz": 71.0, "highest_NQR_line_MHz": 39.8}, "Au2": {"Vzz_1e21_V_per_m2": -4.89, "asymmetry": 0.34, "Vzz_axis": "along b", "isotope": "197Au", "quadrupole_coupling_size_MHz": 64.7, "highest_NQR_line_MHz": 32.9}, "Au3": {"Vzz_1e21_V_per_m2": -8.2, "asymmetry": 0.53, "Vzz_axis": "at 44° to its shortest bond (to Au)", "isotope": "197Au", "quadrupole_coupling_size_MHz": 108, "highest_NQR_line_MHz": 56.6}, "Au4": {"Vzz_1e21_V_per_m2": -7.46, "asymmetry": 0.3, "Vzz_axis": "at 38° to its shortest bond (to Au)", "isotope": "197Au", "quadrupole_coupling_size_MHz": 98.7, "highest_NQR_line_MHz": 50.1}, "Al": {"Vzz_1e21_V_per_m2": 0.6, "asymmetry": 0.98, "isotope": "27Al", "quadrupole_coupling_size_MHz": 2.13, "highest_NQR_line_MHz": 0.566}}}, "structure": {"cell": {"a": 14.744, "b": 4.138, "c": 6.441, "beta": 105.59}, "sites": [["Ag", "4i", 0.2768, 0, 0.3683], ["Au", "4i", 0.0893, 0, 0.4331], ["Au", "4i", 0.1782, 0, 0.9082], ["Au", "4i", 0.3642, 0, 0.826], ["Au", "4i", 0.4558, 0, 0.2698], ["Al", "2a", 0, 0, 0]], "relaxed_in": "r²SCAN", "starting_structure": "a calculated one from the Alexandria database"}, "ground_state": {"method": "r²SCAN", "program": "dft", "energy_above_hull_meV_per_atom": 22, "magnetic_order": "none"}, "notes_on_the_results": {"notes": ["At Au1, a coarser mesh of k-points changes the gradient by 7%.", "At Au2, a coarser mesh of k-points changes the gradient by 11%.", "At Au3, a coarser mesh of k-points changes the gradient by 5%.", "By Löwdin's projections in the DFT code, Au1's d orbitals hold 9.76 electrons, and dxy + dx²−y² − (dxz + dyz)/2 − dz² is −0.01, with z along the axis of Vzz; Au3's d orbitals hold 9.74 electrons, and dxy + dx²−y² − (dxz + dyz)/2 − dz² is −0.01, with z along the axis of Vzz; Au4's d orbitals hold 9.73 electrons, and dxy + dx²−y² − (dxz + dyz)/2 − dz² is −0.02, with z along the axis of Vzz. These counts move charge from anions to cations, so they compare only between sites with like neighbours, and to about 0.03 electron. A positive imbalance makes Vzz more positive, but uneven p orbitals, which aren't counted, often outweigh it.", "The gradient at Au1, Au2, Au3 and Au4 is less sure than the known error says. Those of linear gold(I) were 11 to 38% too small, and those of square-planar gold(III) up to 1.9 mm/s off, most of all where the measured one is near zero.", "At Ag and Al, a coarser mesh of k-points may change the gradient by up to a quarter, or by 0.04 × 10²¹ V/m² where it is small.", "Where the asymmetry is near 1, Vzz's sign and axis say little."]}, "run_times": {"this_property": ["r²SCAN single point with electric field gradients (11 atoms, 1,080 k-points): 31 s on 16 vCPUs (Intel Xeon).", "r²SCAN single point with electric field gradients on a coarser k-mesh as a check (11 atoms, 450 k-points): 1.7 min on 4 vCPUs (Intel Xeon).", "r²SCAN single point (11 atoms, 450 k-points): 19 s on 16 vCPUs (AMD EPYC).", "Together these used 20 vCPU-minutes."]}}